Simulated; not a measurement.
{"formula": "RbAgReBr6", "space_group": "P-31c", "property": "magnetic ground state among collinear orders", "method": {"name": "r²SCAN+rVV10", "program": "dft", "known_error": "On insulators without a U in our tests, it told rightly whether a magnet has a net moment or is an antiferromagnet in 124 of 135, missed measured ordered moments by 0.4 μB on average, and gave an order to 9 of 22 that really have none. Its competing phases and elements may have used any of our builds. Put on one zero, their energies agreed within 0.13 meV per atom in nine of ten, but about one magnetic run in fifty ended in another state."}, "notes": ["The moments are spins alone, and a site's is that within a sphere whose radius is about 0.4 of its atom's shortest bond. That holds only a third to three quarters of a 4d or 5d ion's spin.", "The values with spin–orbit coupling rest on a further run, with no atom moved and the spins started along c. All the others leave it out.", "Without a U, the gap in r²SCAN+rVV10 of a compound with moments on an open d shell can be several times too narrow.", "With spin–orbit coupling a gap in r²SCAN+rVV10 is usually too narrow, so it needn't be nearer the real one than the gap without.", "The magnetic orders were compared without spin–orbit coupling, which is strong on Re, and can change which is lowest.", "The nearest spins form triangles, whose three spins can't all be opposed. So a non-collinear order, which this search leaves out, may be lower."], "caution": "Some of these results are doubtful; see the notes after them.", "structure": {"cell": {"a": 7.08, "c": 14.186}, "sites": [["Rb", "2b", 0, 0, 0], ["Ag", "2c", "1/3", "2/3", 0.25], ["Re", "2d", "2/3", "1/3", 0.25], ["Br", "12i", 0.0354, 0.3873, 0.6465]], "relaxed_in": "r²SCAN+rVV10", "starting_structure": "a calculated one from the Alexandria database"}, "values": {"magnetic_order": "antiferromagnetic", "kind_of_order_is_decided_in_this_method": true, "net_moment_μB_per_formula_unit": 0.0, "site_moments_μB": {"Re": [1.95, -1.95], "Br": [0.03, -0.03]}, "with_spin_orbit": {"sizes_of_spin_moments_μB": {"Re": 1.9}}, "without_it_on_the_same_k_points": {"sizes_of_spin_moments_μB": {"Re": 1.95}}, "list_of_orders": [{"order": "the ground state's order (spins opposed in 2/3 of the Re–Re pairs at 7.08 Å and 1/3 at 8.19 Å)", "energy_meV_per_magnetic_atom": -9.3}, {"order": "spins opposed in 2/3 of the Re–Re pairs at 7.08 Å and 2/3 at 8.19 Å", "energy_meV_per_magnetic_atom": -9.3}, {"order": "spins opposed in 2/3 of the Re–Re pairs at 7.08 Å and half at 8.19 Å", "energy_meV_per_magnetic_atom": -9.0}, {"order": "spins opposed in none of the Re–Re pairs at 7.08 Å and all at 8.19 Å", "energy_meV_per_magnetic_atom": -1.3}, {"order": "parallel spins", "energy_meV_per_magnetic_atom": 0}]}, "ground_state": {"method": "r²SCAN+rVV10", "program": "dft", "energy_above_hull_meV_per_atom": 76}, "notes_on_the_results": {"notes": ["By their coarse meshes of k-points, the list's energies can be several meV off.", "Spins are opposed in 2/3 of the Re–Re pairs at 7.08 Å and in 1/3 at 8.19 Å. The spins form (100) layers 2.0 to 4.1 Å apart, two up and two down. With its spins parallel, the net moment is 3.00 μB per formula unit, which counts the spin outside the spheres too.", "This is the lowest state found from seven collinear starts. The list's distances and energies, per Re, are from rougher runs with fewer k-points, on the structure relaxed from parallel spins. With the full k-points, and relaxed only where that promised a gain, this state lies 8.9 meV per Re below parallel spins. Relaxing this order promised next to no gain, so its structure is the one to which the parallel start relaxed. The list leaves out further states, from −0.6 up.", "The ground state's band edges weren't searched for again with spin–orbit coupling, so its gap with that may be too wide."]}}